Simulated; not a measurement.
{"step": "the O vacancy + H₂ → 2 H on its cations", "site": "a vacancy of O", "place": "6.3 Å into the amorphous In₃GaZn₂O₈ from interface 2, amorphous In₃GaZn₂O₈ over amorphous HfO₂", "stack": "amorphous HfO₂ on amorphous In₃GaZn₂O₈", "series": ["the reactions of one O vacancy (at O122, a vacancy of O) in a stack of amorphous HfO₂ on amorphous In₃GaZn₂O₈, by the reagent", "the step the O vacancy + H₂ → 2 H on its cations, at the O vacancy of amorphous In₃GaZn₂O₈ in a stack of amorphous HfO₂ on amorphous In₃GaZn₂O₈, by its depth at interface 2, amorphous In₃GaZn₂O₈ over amorphous HfO₂", "the O vacancy + H₂ → 2 H on its cations, at the vacancy that O122 leaves in a stack of amorphous HfO₂ on amorphous InGa₃Zn₂O₈, and in stacks made from the same glass, by the channel's share of In among In and Ga"], "model": "The clean cell has 260 atoms and is 11.0 × 11.0 Å in the plane. It repeats 14 Å of amorphous In₃GaZn₂O₈ and 12 Å of amorphous HfO₂, with no vacuum. The periodic stack has 14 Å of amorphous In₃GaZn₂O₈ and 12 Å of amorphous HfO₂, with two abrupt interfaces and no hydrogen. Both glasses were melted and quenched together, with walls to keep their cations from mixing, on the learned potential NEP89, and then annealed on the learned potential PET-MAD, while a restraint kept the layers from polarising along the normal. This one was chosen from 8 that r²SCAN relaxed, by their energies, gaps, built-in fields and odd coordinations. It was quenched as InGaZnO₄, and In then replaced half of the Ga, evenly in depth and on the sites with more neighbours. r²SCAN aged it by keeping whichever of 812 local disturbances lowered it, and relaxed its atoms and its period at a fixed area. The glass rearranged on that replacement, with atoms moving by up to 2.3 Å, so a site may have other neighbours than in the InGaZnO₄ stack. The disorder of so small a cell leaves a built-in field of about 0.4 V/nm in the amorphous In₃GaZn₂O₈, in r²SCAN. It is one model of many possible local structures.", "method": "Plane-wave PAW DFT in our DFT code, with waves that fade out about a cutoff of 510 eV and end at 561, the one k-point (¼, ¼, ¼) and 0.01 eV of Gaussian smearing. A model of springs sketched routes for this step, with its possible partners and the sides from which they meet. A learned potential followed those, and proposed 2 routes. The meta-GGA r²SCAN took a single point at each one's top, and relaxed the ends of each, with all atoms free in a fixed lattice. It ran a climbing-image nudged elastic band of five inner images on 1 of them. The screened hybrid HSE06 then relaxed that route's ends and band again. The values in the double range-separated hybrid HISS are single points on HSE06's structures. The values in r²SCAN+rVV10 and the GGA RPBE are single points on r²SCAN's structures. The periodic images of each stage's fitted dipole are removed by this study's own model of layered dielectrics. Every functional's start, top and end were solved with a search for lower electronic states. This is one step at one site of one model, and another mechanism can be lower. The energies have no vibrations, tunnelling or temperature.", "known_errors": "Against 10 measured activation energies of H₂'s reaction with dangling bonds and of the H's loss, with zero-point terms, HSE06 was 0.35 eV off on average (16% of their size). That missed our marks, but beat predicting no change between like cases. The others' mean misses were: HISS 0.36 eV (17%), r²SCAN 0.39 eV (18%). At the Si and Ge of a channel, its barriers counted from H₂ in the gas were on average 0.33 eV too low (21%), and its energies to free an H atom 0.48 eV too high (18%). Some of the measured barriers count from H₂ dissolved in the oxide, which could move that first error by 0.1 eV (6%) either way. Those are all in Si, SiGe, SiC or SiO₂, and no other material's, passivant's or step's energy was checked. In 162 cases drawn at random, a wider search from another seed found a top over 0.1 eV lower in r²SCAN for 11, by up to 1.05 eV (65% of its barrier). In 124 cases, VASP's r²SCAN barrier on the same structures differed by 0.01 eV on average (0.9%). A site alone was relaxed once from the clean stack's structure, with no search for lower forms. ", "notes": ["In HSE06 and r²SCAN an atom over 5 Å away moves by over 0.4 Å between the ends, so the energies may include a change in the stack itself.", "The two paths differ in whether Ga16–Ga17 changes, so some of the functionals' spread may come from that."], "conventions": "The reaction energy is the end's less the start's. Each is this route's own local minimum, with the reactants or the products side by side, and their lowest form can lie well under it. Atoms keep their numbers in the clean stack, but for added ones and the site's own H, which follow those, and z runs across the layers. Each near atom is given in one periodic image, so a bond may cross the cell's edge. An IAO charge is an atom's charge in our DFT code's intrinsic atomic orbitals.", "bonds_in_HSE06": {"broken": ["In1–Ga17", "In5–O195", "In9–O218", "H261–H262"], "formed": ["In1–H261", "In5–O260", "Ga16–H262", "Ga17–H261", "Hf144–O195"]}, "barrier_eV": {"HSE06": 0.72, "HISS": 0.75, "r²SCAN": 0.67, "r²SCAN+rVV10": 0.68, "RPBE": 0.72}, "reverse_barrier_eV": {"HSE06": 1.08, "HISS": 1.29, "r²SCAN": 1.02, "r²SCAN+rVV10": 1.01, "RPBE": 0.85}, "reaction_energy_eV": {"HSE06": -0.36, "HISS": -0.54, "r²SCAN": -0.35, "r²SCAN+rVV10": -0.33, "RPBE": -0.12}, "eV over the neutral site alone and H₂ in the gas": {"start": {"HSE06": 0.45, "HISS": 0.38, "r²SCAN": 0.36, "r²SCAN+rVV10": 0.23, "RPBE": 0.82}, "end": {"HSE06": 0.09, "HISS": -0.16, "r²SCAN": 0.01, "r²SCAN+rVV10": -0.09, "RPBE": 0.69}}, "agreement_of_the_functionals": {"spread_of_the_barrier": "0.08 eV, or 11% of HSE06's barrier", "all_give_the_reaction_energy_one_sign": true}, "paths": {"HSE06": {"distance_along_it_angstrom": [0.0, 0.99, 1.81, 2.65, 3.86, 5.08, 6.51], "uncorrected_energy_eV": [0.0, 0.08, 0.12, 0.06, 0.3, 0.72, -0.36], "lengths_angstrom": {"In1–Ga17": [2.84, 2.85, 2.73, 2.69, 2.67, 2.81, 3.27], "In1–H261": [2.98, 3.48, 2.98, 2.77, 2.53, 2.17, 1.91], "In5–O195": [2.39, 2.39, 2.42, 2.59, 3.08, 3.21, 3.3], "In5–O260": [3.28, 3.32, 3.22, 3.01, 2.62, 2.45, 2.36], "In9–O218": [2.46, 2.45, 2.55, 2.75, 2.99, 3.03, 3.0], "Ga16–H262": [2.45, 2.37, 2.56, 2.5, 2.23, 1.7, 1.56], "Ga17–H261": [3.47, 3.51, 3.02, 3.19, 2.61, 1.98, 1.6], "Hf144–O195": [3.07, 3.07, 3.07, 2.96, 2.6, 2.53, 2.5], "H261–H262": [0.75, 0.75, 0.74, 0.75, 0.76, 0.93, 2.05]}}, "r²SCAN": {"distance_along_it_angstrom": [0.0, 0.9, 1.72, 2.68, 3.5, 4.37, 5.09], "uncorrected_energy_eV": [0.0, 0.09, 0.18, 0.44, 0.67, -0.13, -0.34], "lengths_angstrom": {"In1–Ga17": [2.85, 2.73, 2.67, 2.69, 2.8, 3.11, 3.27], "In1–H261": [2.99, 2.82, 2.65, 2.45, 2.2, 1.94, 1.92], "In5–O195": [2.43, 2.9, 3.1, 3.18, 3.23, 3.27, 3.3], "In5–O260": [3.24, 2.83, 2.59, 2.48, 2.4, 2.35, 2.34], "In9–O218": [2.46, 2.73, 2.96, 3.06, 3.07, 3.05, 3.04], "Ga16–Ga17": [2.81, 3.09, 3.47, 3.7, 3.66, 3.57, 3.58], "Ga16–H262": [2.43, 2.44, 2.42, 2.06, 1.71, 1.55, 1.56], "Ga17–H261": [3.47, 3.27, 2.88, 2.44, 1.99, 1.6, 1.59], "Hf144–O195": [3.04, 2.73, 2.6, 2.56, 2.53, 2.52, 2.51], "H261–H262": [0.75, 0.75, 0.75, 0.77, 1.72, 2.06]}}}, "hydrogen's_vibrations_in_r²SCAN": {"moving_atoms_with_all_others_held": ["H261", "H262"], "harmonic_modes_per_cm": {"start": [328, 383, 518, 555, 649, 4250], "top": ["240i", 537, 853, 1021, 1385, 1945], "end": [541, 608, 779, 901, 1867, 1931], "H₂ in the gas": [4437]}, "zero_point_energy_to_add_eV": {"barrier": {"H": -0.058, "D": -0.041}, "top_over_H₂_in_the_gas": {"H": 0.08, "D": 0.06}, "reverse_barrier": {"H": -0.055, "D": -0.039}, "reaction_energy": {"H": -0.003, "D": -0.002}}}, "rates": {"about": "Estimates as (kT/h) exp(−barrier/kT), with any zero-point term above, and with no entropy or tunnelling. They are for atoms that already lie as at that end, so the supply of a reactant isn't in them. A barrier under 0.15 eV has none, nor has a path with no top between its ends, or an end that is held or that lies over a dip. The isotope ratio is from the harmonic partition functions of the modes above. An error of 0.1 eV is a factor of 18 at 125 °C, and of 6 at 400 °C.", "forward at 125 °C": {"log10_per_second": {"HSE06": 4.5, "HISS": 4.2, "r²SCAN": 5.2, "r²SCAN+rVV10": 5.0, "RPBE": 4.5}, "spread_in_decades": 1.0, "rate_over_that_with_D_for_every_moving_H": 2.7}, "forward at 400 °C": {"log10_per_second": {"HSE06": 8.2, "HISS": 8.0, "r²SCAN": 8.6, "r²SCAN+rVV10": 8.5, "RPBE": 8.2}, "spread_in_decades": 0.6, "rate_over_that_with_D_for_every_moving_H": 2.2}, "reverse at 125 °C": {"log10_per_second": {"HSE06": -0.1, "HISS": -2.7, "r²SCAN": 0.7, "r²SCAN+rVV10": 0.8, "RPBE": 2.9}, "spread_in_decades": 5.6, "rate_over_that_with_D_for_every_moving_H": 1.8}, "reverse at 400 °C": {"log10_per_second": {"HSE06": 5.5, "HISS": 3.9, "r²SCAN": 5.9, "r²SCAN+rVV10": 6.0, "RPBE": 7.2}, "spread_in_decades": 3.3, "rate_over_that_with_D_for_every_moving_H": 1.6}}, "electrons_in_HSE06": {"gap of amorphous In₃GaZn₂O₈, eV": 2.26, "start": {"iao_charges": {"H261": -0.02, "H262": 0.07, "Ga17": 0.66, "Ga16": 0.86, "In1": 0.98}, "localised orbitals over the valence edge of amorphous In₃GaZn₂O₈": [{"eV": 0.74, "spin": "both", "filling": 1.0, "largest_shares": {"Ga17": 0.19, "Ga16": 0.12, "In1": 0.1, "O185": 0.08}}, {"eV": 4.16, "spin": "both", "filling": 0.0, "largest_shares": {"In1": 0.09, "Ga16": 0.09, "Ga17": 0.04, "In22": 0.03}}]}, "top": {"iao_charges": {"H261": 0.05, "H262": -0.09, "Ga17": 0.67, "Ga16": 0.96, "In1": 0.94}, "localised orbitals over the valence edge of amorphous In₃GaZn₂O₈": [{"eV": 1.1, "spin": "both", "filling": 1.0, "largest_shares": {"Ga17": 0.14, "H261": 0.13, "H262": 0.12, "In1": 0.09}}]}, "end": {"iao_charges": {"H261": -0.2, "H262": -0.19, "Ga17": 0.89, "Ga16": 0.85, "In1": 1.15}}}, "ends_in_HSE06": {"start": [{"atom": "H261", "bonds_angstrom": {"H262": 0.751}}, {"atom": "H262", "bonds_angstrom": {"H261": 0.751}}, {"atom": "Ga17", "bonds_angstrom": {"O65": 1.853, "O245": 1.867, "O236": 1.87, "In1": 2.845}, "bond_angles_degrees": [88.7, 92.9, 97.5, 104.6, 110.4, 152.3]}, {"atom": "Ga16", "bonds_angstrom": {"O123": 1.842, "O260": 1.847, "O118": 1.872}, "bond_angles_degrees": [105.5, 106.7, 113.8]}, {"atom": "In1", "bonds_angstrom": {"O77": 2.018, "O185": 2.107, "O103": 2.125, "O124": 2.291, "Ga17": 2.845}}], "end": [{"atom": "H261", "bonds_angstrom": {"Ga17": 1.6, "In1": 1.912}, "bond_angles_degrees": [137.0]}, {"atom": "H262", "bonds_angstrom": {"Ga16": 1.564}}, {"atom": "Ga17", "bonds_angstrom": {"H261": 1.6, "O236": 1.799, "O65": 1.813, "O245": 1.844}, "bond_angles_degrees": [96.4, 97.1, 109.2, 112.2, 117.5, 119.7]}, {"atom": "Ga16", "bonds_angstrom": {"H262": 1.564, "O123": 1.85, "O118": 1.894, "O260": 1.903}, "bond_angles_degrees": [101.6, 103.3, 104.2, 104.4, 118.7, 125.9]}, {"atom": "In1", "bonds_angstrom": {"H261": 1.912, "O77": 1.998, "O185": 2.099, "O103": 2.123, "O124": 2.162}}]}, "near_atoms_in_HSE06_angstrom": {"start": {"H262": [0.35, -0.81, 1.12], "H261": [0.85, -0.65, 0.58], "Ga16": [-1.41, -0.19, -0.47], "O123": [-1.76, -1.29], "O260": [-1.92, -0.63, 1.25], "Ga17": [-0.42, 2.48, -0.19], "In1": [1.72, 1.22, -1.58], "O65": [-1.92, 2.45, 0.9], "O118": [-2.91, 0.63, -1.24], "O121": [0.29, 1.58, 2.66], "O77": [2.48, -0.59, -2.02], "O185": [2.64, 1.57, 0.29], "In40": [-2.15, -2.27], "In9": [-2.09, 1.02, 2.58], "In29": [2.33, 0.87, 2.19], "Zn47": [1.74, -2.77, 1.26], "O211": [2.88, -1.25, 1.86], "O68": [1.59, -3.24, -0.59], "O105": [0.57, -2.37, 2.91], "O236": [0.79, 3.78, 0.41], "In5": [-1.6, 4.22], "O103": [1.01, 1.96, -3.44], "O245": [-1.27, 3.53, -1.48], "In22": [-2.12, -3.45, -0.73], "Zn59": [0.66, 3.51, 2.4], "Zn56": [-4.43, 0.4, 0.04], "Zn54": [-0.53, 3.12, -3.16], "O234": [-1.64, 1.67, -4.07], "In25": [-3.19, 3.29, -0.68], "In14": [2.86, 3.64, 0.03], "O124": [3.22, 2.9, -1.98], "Zn45": [0.76, -5.19, -0.09], "O218": [-3.37, -0.73, 3.75], "O195": [-2.1, -2.18, 6.22], "Hf144": [-4.73, -3.19, 7.43]}, "top, those over 0.1 Å from the start": {"H262": [0.0, 0.0, 0.0], "H261": [0.15, 0.8, -0.45], "Ga16": [-1.56, -0.64, -0.24], "O123": [-0.98, -2.03, -1.24], "O260": [-1.9, -0.78, 1.57], "Ga17": [-0.21, 2.74, -0.35], "In1": [1.87, 1.36, -1.65], "O65": [-1.74, 2.34, 0.62], "O118": [-2.86, 0.31], "O185": [2.8, 1.65, 0.3], "In9": [-1.96, 1.24, 2.43], "In29": [2.4, 0.95, 2.18], "O211": [2.83, 1.81], "O105": [0.57, -2.33, 2.82], "O236": [0.91, 3.94, 0.5], "In5": [-1.05, -1.42, 3.77], "O103": [1.11, 2.02, -3.55], "O245": [-1.16, 3.79, -1.56], "In22": [-2.15, -3.7, -0.69], "Zn54": [-0.41, 3.18, -3.19], "O234": [-1.59, 1.67, -3.93], "In25": [-3.07, 3.41, -0.71], "In14": [2.94, 3.71, 0.03], "O124": [3.34, 2.97, -1.98], "Zn45": [0.83, -5.11, -0.06], "O218": [-3.46, -0.95, 3.9], "O195": [-2.46, -2.28, 6.52], "Hf144": [-4.65, -3.13, 7.46]}, "end, those over 0.1 Å from the start": {"H262": [0.15, 0.08, -0.07], "H261": [0.28, 1.8], "Ga16": [-1.29, -0.52, -0.23], "O123": [-0.96, -2.02, -1.26], "O260": [-1.87, -0.75, 1.57], "Ga17": [-0.36, 2.92, -0.22], "In1": [2.03, 1.28, -1.73], "O65": [-1.85, 2.48, 0.71], "O118": [-2.75, 0.32, -1.09], "In9": [-1.99, 1.24, 2.44], "Zn47": [1.72, -2.68, 1.21], "O211": [2.83, 1.79], "O105": [0.58, -2.33, 2.81], "O236": [0.89, 3.97, 0.54], "In5": [-1.05, -1.39, 3.69], "O103": [2.01, -3.5], "O245": [-1.22, 3.87, -1.55], "In22": [-2.16, -3.62, -0.69], "Zn59": [0.7, 3.56, 2.51], "Zn54": [-0.41, 3.17, -3.14], "O234": [-1.57, 1.67, -3.9], "In25": [-3.14, 3.5, -0.73], "O124": [3.38, 2.95, -1.97], "Zn45": [0.82, -5.08, -0.06], "O218": [-3.48, -0.94, 3.89], "O195": [-2.48, -2.29, 6.52], "Hf144": [-4.65, -3.12, 7.45]}}, "run_times": ["r²SCAN relaxation in our DFT code (260 atoms): 135 s on 16 vCPUs (AMD EPYC).", "r²SCAN single point with a search for lower states in our DFT code, 5 runs (259 to 261 atoms): 208 to 462 s each on 32 vCPUs (AMD EPYC, Intel Xeon).", "sketches of the reaction's routes from a model of springs: 5 s on 2 vCPUs (AMD EPYC).", "searches for saddles and their ends with a learned potential, and not DFT (261 atoms): 86 s on one shared H100.", "r²SCAN single point in our DFT code, 2 runs (261 atoms): 93 to 139 s each on 16 vCPUs (AMD EPYC, Intel Xeon).", "r²SCAN relaxation of a reaction's end in our DFT code, 5 runs (259 to 261 atoms): 173 to 324 s each on 16 vCPUs (AMD EPYC, Intel Xeon).", "r²SCAN elastic band in our DFT code (261 atoms): 742 s on 32 vCPUs (AMD EPYC).", "HSE06 relaxation in our DFT code (260 atoms): 35 s on one H200.", "HSE06 single point with a search for lower states in our DFT code (260 atoms): 1,199 s on 32 vCPUs (AMD EPYC).", "HSE06 relaxation of a reaction's end in our DFT code, 3 runs (259 to 261 atoms): 25 to 30 s each on one H200.", "HSE06 elastic band in our DFT code (261 atoms): 195 s on one H200.", "HSE06 single point with a search for lower states in our DFT code, 4 runs (259 to 261 atoms): 62 to 67 s each on one H200.", "HISS single point with a search for lower states in our DFT code, 4 runs (259 to 261 atoms): 81 to 114 s each on one H200.", "HISS single point with a search for lower states in our DFT code (260 atoms): 1,479 s on 32 vCPUs (AMD EPYC).", "RPBE single point with a search for lower states in our DFT code, 5 runs (259 to 261 atoms): 85 to 163 s each on 32 vCPUs (AMD EPYC, Intel Xeon).", "r²SCAN+rVV10 single point with a search for lower states in our DFT code, 5 runs (259 to 261 atoms): 147 to 274 s each on 32 vCPUs (AMD EPYC, Intel Xeon).", "r²SCAN displacements of hydrogen in our DFT code, 3 runs (261 atoms): 438 to 499 s each on 16 vCPUs (AMD EPYC)."]}